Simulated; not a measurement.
{"formula": "Ni5CoSe8", "space_group": "F-43m", "property": "plasma frequency and Fermi velocity", "method": {"name": "r²SCAN", "program": "The DFT code and BoltzTraP2 26.3.1", "known_error": "In our tests on 28 metals, its plasma frequencies missed the measured ones by 13% in the median and were mostly too high, most of all in the magnets Fe and FeSn, at 1.7 and 2.6 times the measured."}, "notes": ["BoltzTraP2 interpolated the bands from 45 irreducible k-points. The sums over the Fermi surface are at 300 K, without spin–orbit coupling. The plasma frequency is Drude's, unscreened. All electrons are taken to have one mean free path λ, which isn't calculated. Correlations that make electrons heavier are left out.", "These are the figures of the magnetic order that is given, and can change much with that order.", "The remaining notes are on the crystal's structure and ground state.", "Without a U, r²SCAN can turn an insulating sulfide or selenide with moments into a metal, as r²SCAN did GaV₄S₈ in our tests, though most such metals had no gap in HSE06 either.", "r²SCAN can give a metal moments that are too large, or that the real one lacks, and can choose the wrong order."], "caution": "The crystal's structure or ground state is in some doubt; see the notes after the results.", "values": {"plasma_frequency_eV": 2.87, "rms_fermi_velocity_1e5_m_per_s": 3.83, "resistivity_times_mean_free_path_1e-16_ohm_m2": 25.4, "spin_polarisation_of_current_percent": -44}, "structure": {"cell": {"a": 10.001}, "sites": [["Ni", "4a", 0, 0, 0], ["Ni", "16e", 0.6254, 0.6254, 0.6254], ["Co", "4c", 0.25, 0.25, 0.25], ["Se", "16e", 0.3833, 0.3833, 0.3833], ["Se", "16e", 0.8669, 0.8669, 0.8669]], "relaxed_in": "r²SCAN", "starting_structure": "a calculated one from the Alexandria database"}, "ground_state": {"method": "r²SCAN", "program": "dft", "energy_above_hull_meV_per_atom": 13, "magnetic_order": "ferrimagnetic"}, "notes_on_the_results": {"notes": ["The mean plasma frequency is 1.52 eV for the majority spin and 2.43 eV for the minority spin, which add in squares. In these sums the two spins have 0.10 and 0.29 states per eV and atom, with root-mean-square velocities of 4.06 and 3.74 × 10⁵ m/s. With one relaxation time, the current's spin polarisation is 44%, in favour of the minority spin.", "The remaining notes are on the crystal's structure and ground state.", "The crystal lies 13 meV per atom above another structure of this formula, one from our own calculations in space group R-3m."]}, "run_times": {"this_property": ["r²SCAN single point with band energies, 3 runs (14 atoms, 7×7×7 k-mesh, spin-polarised): from 22 s (bands at 20 k-points) to 1.9 min (bands at 320 k-points) on 16 vCPUs (AMD EPYC), summing to 2.6 min.", "BoltzTraP2, band interpolation and Boltzmann transport, 2 runs (14 atoms, 15 bands): 4 s (45 irreducible k-points) and 5 s (20 irreducible k-points) on 4 vCPUs (AMD EPYC).", "Together these used 43 vCPU-minutes."]}}